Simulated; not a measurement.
{"material": "amorphous Si₇₂La₂₈ oxide", "family": "silicate glasses and oxynitrides", "design": {"base": "Si", "second": "La", "second_percent": 28, "third": null, "third_percent": 0, "fourth": null, "fourth_percent": 0, "nitrogen": 0}, "nominal_atomic_percent": {"La": 9.79, "O": 65.03, "Si": 25.17}, "method": "One cell of this glass, which learned potentials quenched from the melt and DFT then relaxed. One cell's values scatter about the glass's. Springs kept the hot anions from pairing. So fast a quench leaves more disorder than a real glass has, and the composition may really crystallise or unmix. VASP then calculated the cells in r²SCAN+rVV10 at one k-point, without spin. A cell counts as relaxed if no force is over 0.15 eV/Å. A learned potential proposes how the ions follow a strain or a field, and directions in which it slides are pinned. That can leave one cell's modulus a fifth too high. The moduli are Voigt's averages, an upper bound. Neighbours are counted within 1.32 times the cation's usual distance to its three nearest anions, and their means are over the cations. The mean bond length averages each kind of bond's median. The formation energy is from the elements' crystals and molecules, whose runs had their own cutoff and k-meshes, with no correction. The electrons' responses are plain r²SCAN's. The spectrum is of independent electrons on a finer mesh, with the empty bands raised by HSE06's shift. Tauc's line is fitted where α is 30,000 to 200,000 per cm, and no gap is given where it ends well below the cells' lowest transitions. The index is at 633 nm, from ε∞ in a finite field, with that spectrum's dispersion.", "check_against_measurements": {"summary": "Against measurements on dense films and bulk glasses of oxides and oxynitrides, this method's mean error, and its root-mean-square error in a change, were: density 1% low and 5% (45 cases); Young's modulus 18% low and 21% (29 cases); index 1% high and 3% (34 cases); dielectric constant κ 3% low and 37% (76 cases); Tauc gap 13% low and 23% (31 cases, and 1 with no value). Over amorphous materials of all sorts, they were 1% high and 2% for 50 bond lengths, and 1% high and 13% for 53 coordination numbers. No formation energy or thermal conductivity was compared.", "properties": {"density": {"bar": "met", "least_change_taken_as_resolved": "12%"}, "Young's modulus": {"bar": "missed, with an error in a change of 21% (23% among films), against a bar of 11% and 64% for predicting no change", "least_change_taken_as_resolved": "26%"}, "refractive index": {"bar": "missed, with an error in a change of 4.1% among films, against a bar of 3.5% and 19% for predicting no change", "least_change_taken_as_resolved": "7%"}, "dielectric constant κ": {"bar": "missed, with an error in a change of 37% (45% among films), against a bar of 15% and 90% for predicting no change", "least_change_taken_as_resolved": "57%"}, "Tauc gap": {"bar": "missed, with an error in a change of 23%, against a bar of 9% and 39% for predicting no change", "least_change_taken_as_resolved": "26%"}, "mean bond length": {"bar": "missed, with an error in a change of 2.7% among films, against a bar of 2% and 22% for predicting no change", "least_change_taken_as_resolved": "4%"}, "mean coordination number": {"bar": "missed, with an error in a change of 13% (15% among films), against a bar of 10% and 69% for predicting no change", "least_change_taken_as_resolved": "17%"}}}, "atoms_in_the_cell": {"La": 10, "O": 67, "Si": 26}, "density_g_per_cm3": 3.511, "youngs_modulus_gpa": 69.264, "mean_coordination": 4.833, "mean_bond_length_angstrom": 1.996, "formation_energy_ev_per_atom": -3.189, "static_dielectric_constant": 8.838, "refractive_index": 1.649, "tauc_gap_ev": 6.418, "bulk_modulus_gpa": 50.098, "shear_modulus_gpa": 27.279, "electronic_dielectric_constant": 2.682, "hse06_gap_between_levels_at_gamma_ev": 6.16, "failures": [], "structure_from_the_learned_potential": {"cubic_cell_side_angstrom": 11.498, "positions_angstrom": {"La": [[10.37, 5.688, 0.386], [7.457, 8.877, 10.322], [0.293, 9.078, 0.065], [1.71, 1.377, 0.021], [4.622, 3.284, 9.663], [5.98, 5.365, 1.723], [3.597, 10.235, 9.562], [9.229, 0.171, 3.327], [3.647, 5.544, 5.327], [9.171, 6.416, 7.511]], "O": [[2.213, 8.508, 1.876], [0.785, 11.265, 6.983], [3.292, 1.82, 2.744], [5.825, 1.761, 3.738], [0.469, 4.148, 3.653], [7.499, 9.651, 1.624], [11.381, 11.368, 11.287], [1.276, 2.195, 7.756], [3.317, 5.464, 9.982], [2.349, 7.112, 8.228], [11.012, 7.216, 8.405], [0.746, 1.628, 2.604], [8.679, 6.037, 9.93], [9.42, 10.084, 9.998], [5.054, 3.281, 1.5], [4.607, 9.679, 1.825], [10.786, 0.765, 8.934], [7.34, 7.744, 8.054], [8.395, 10.016, 4.584], [8.591, 1.827, 4.828], [1.811, 1.0, 4.925], [6.628, 3.437, 5.999], [0.013, 6.192, 5.423], [6.099, 8.787, 3.646], [1.112, 4.635, 8.551], [5.34, 0.661, 1.487], [5.321, 7.758, 6.074], [2.218, 3.35, 10.52], [0.087, 3.547, 0.987], [2.385, 10.935, 2.838], [0.242, 6.962, 1.809], [9.215, 7.952, 0.398], [8.487, 3.509, 10.551], [4.109, 1.081, 10.679], [5.874, 10.607, 10.822], [10.048, 8.202, 5.61], [6.098, 7.612, 1.096], [9.072, 0.996, 10.942], [6.151, 2.254, 8.303], [8.44, 4.876, 1.593], [10.13, 9.954, 1.796], [9.899, 2.944, 2.919], [7.282, 3.869, 3.508], [6.549, 1.73, 10.908], [1.137, 9.115, 9.346], [0.832, 5.857, 10.805], [4.706, 3.922, 4.334], [5.362, 9.356, 8.278], [8.017, 2.264, 1.446], [2.455, 6.371, 3.527], [8.987, 7.901, 3.075], [5.573, 6.293, 3.965], [8.746, 2.577, 7.318], [10.125, 4.077, 5.689], [7.716, 7.432, 5.241], [3.452, 3.847, 7.529], [2.516, 10.472, 0.307], [0.737, 8.299, 4.007], [11.11, 11.084, 4.474], [6.251, 4.884, 10.697], [3.759, 8.091, 10.32], [4.915, 6.7, 8.333], [10.966, 1.728, 5.952], [1.425, 4.153, 5.986], [0.966, 8.414, 6.626], [7.435, 4.546, 8.277], [1.878, 0.372, 9.38]], "Si": [[7.201, 3.078, 7.478], [0.094, 4.6, 5.162], [7.651, 4.797, 9.922], [3.023, 9.906, 1.733], [8.048, 2.143, 11.307], [1.428, 7.388, 2.819], [8.801, 8.501, 4.589], [6.125, 3.187, 4.491], [6.029, 8.923, 2.022], [8.994, 8.836, 1.733], [0.382, 0.433, 5.555], [3.592, 6.916, 9.283], [0.126, 7.836, 5.396], [1.764, 4.838, 10.044], [4.894, 1.948, 2.381], [10.144, 0.008, 10.237], [6.174, 7.568, 4.691], [0.786, 0.748, 8.281], [5.767, 7.951, 7.668], [2.083, 0.938, 3.351], [9.548, 2.488, 5.901], [8.45, 3.508, 2.425], [11.478, 3.112, 2.497], [0.933, 7.977, 8.223], [5.49, 0.566, 11.372], [1.865, 3.651, 7.5]]}}, "structure_relaxed_by_dft": {"cubic_cell_side_angstrom": 11.471, "positions_angstrom": {"La": [[10.361, 5.673, 0.359], [7.495, 8.765, 10.35], [0.299, 9.047, 0.083], [1.736, 1.348, 0.056], [4.606, 3.251, 9.641], [5.946, 5.36, 1.636], [3.574, 10.189, 9.515], [9.162, 0.19, 3.315], [3.647, 5.498, 5.375], [9.117, 6.461, 7.438]], "O": [[2.242, 8.432, 1.91], [0.777, 11.251, 6.946], [3.318, 1.754, 2.67], [5.835, 1.742, 3.716], [0.434, 4.143, 3.678], [7.517, 9.65, 1.646], [11.378, 11.363, 11.275], [1.213, 2.215, 7.748], [3.356, 5.43, 9.988], [2.35, 7.053, 8.243], [10.987, 7.158, 8.378], [0.774, 1.653, 2.591], [8.615, 6.097, 9.906], [9.45, 10.012, 10.04], [5.061, 3.255, 1.474], [4.609, 9.661, 1.815], [10.744, 0.722, 8.897], [7.263, 7.809, 8.023], [8.303, 10.034, 4.592], [8.549, 1.826, 4.821], [1.83, 1.012, 4.905], [6.675, 3.485, 5.958], [11.332, 6.23, 5.385], [6.084, 8.709, 3.612], [1.084, 4.617, 8.638], [5.425, 0.634, 1.457], [5.297, 7.615, 6.0], [2.23, 3.355, 10.59], [0.048, 3.573, 0.996], [2.369, 10.881, 2.836], [0.209, 6.945, 1.843], [9.217, 7.911, 0.449], [8.492, 3.527, 10.5], [4.12, 1.032, 10.658], [5.916, 10.543, 10.759], [10.01, 8.301, 5.665], [6.148, 7.63, 1.03], [9.062, 0.991, 10.905], [6.121, 2.291, 8.246], [8.45, 4.886, 1.579], [10.133, 9.956, 1.8], [9.861, 2.914, 2.921], [7.246, 3.862, 3.467], [6.553, 1.722, 10.823], [1.141, 9.073, 9.328], [0.916, 5.928, 10.852], [4.66, 3.847, 4.388], [5.112, 9.334, 8.038], [8.0, 2.279, 1.41], [2.374, 6.35, 3.634], [9.011, 7.921, 3.121], [5.605, 6.195, 3.886], [8.731, 2.516, 7.319], [10.038, 4.092, 5.693], [7.713, 7.403, 5.231], [3.398, 3.857, 7.528], [2.491, 10.395, 0.312], [0.697, 8.33, 4.006], [11.076, 11.086, 4.433], [6.234, 4.865, 10.624], [3.825, 8.047, 10.311], [4.913, 6.647, 8.287], [10.96, 1.771, 5.888], [1.339, 4.244, 6.047], [0.994, 8.365, 6.623], [7.473, 4.558, 8.221], [1.877, 0.386, 9.354]], "Si": [[7.207, 3.086, 7.439], [0.029, 4.637, 5.167], [7.645, 4.81, 9.866], [3.014, 9.847, 1.741], [8.046, 2.151, 11.247], [1.392, 7.366, 2.859], [8.766, 8.535, 4.62], [6.116, 3.175, 4.475], [6.038, 8.916, 1.997], [9.008, 8.828, 1.765], [0.386, 0.453, 5.517], [3.618, 6.875, 9.272], [0.094, 7.867, 5.398], [1.79, 4.844, 10.102], [4.928, 1.911, 2.345], [10.137, 11.461, 10.227], [6.177, 7.471, 4.632], [0.774, 0.744, 8.257], [5.691, 7.933, 7.589], [2.096, 0.925, 3.332], [9.517, 2.483, 5.89], [8.429, 3.512, 2.405], [11.441, 3.114, 2.505], [0.939, 7.921, 8.216], [5.529, 0.531, 11.309], [1.805, 3.674, 7.527]]}}, "run_times": ["melt and quench on the learned potential PET-MAD-S 1.6 (with VASP's single points, to correct its pressure), 6 runs (100 to 103 atoms): 3,291 to 8,904 s each on 4 vCPUs (AMD EPYC, Intel Xeon).", "r²SCAN+rVV10 relaxation in VASP, 6 runs (100 to 103 atoms): 484 to 1,153 s each on 16 vCPUs (AMD EPYC, Intel Xeon).", "r²SCAN response to a field in VASP, 4 runs (100 to 103 atoms): 1,217 to 2,822 s each on 16 vCPUs (AMD EPYC, Intel Xeon).", "r²SCAN+rVV10 force constants in VASP, 4 runs (100 to 103 atoms): 872 to 1,051 s each on 16 vCPUs (AMD EPYC).", "r²SCAN+rVV10 elastic constants in VASP, 6 runs (100 to 103 atoms): 887 to 1,798 s each on 16 vCPUs (AMD EPYC, Intel Xeon).", "HSE06 levels in VASP, 4 runs (100 to 103 atoms): 203 to 337 s each on 16 vCPUs (AMD EPYC, Intel Xeon).", "r²SCAN optical spectrum in VASP, 4 runs (100 to 103 atoms): 664 to 954 s each on 16 vCPUs (AMD EPYC, Intel Xeon).", "r²SCAN response to a field in VASP (again, by damped steps, as the Born charges had missed their sum rule), 3 runs (100 to 103 atoms): 1,877 to 2,993 s each on 16 vCPUs (AMD EPYC)."]}